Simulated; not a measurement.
{"formula": "In2MoO4(TeO3)2", "space_group": "P2_1/c", "property": "point defect", "of": {"defect": "N on O's site", "site": ["O", "4e", 0.0824, 0.0486, 0.3256]}, "method": {"name": "r²SCAN+rVV10 supercell at one k-point, searched from several starting structures in PBEsol, corrected for its size, and set against HSE06's band edges", "program": "VASP 6.6.1, with our DFT code for the band edges and the permittivity, and pydefect 0.10.1 for the correction", "known_error": "Twenty-four acceptors' levels were 0.26 eV from measured ones on average, and mostly too deep; formation energies were 0.5 eV off for Schottky and Frenkel pairs, nearly all in halides, and a like calculation of neutral oxygen vacancies was 0.8 eV off."}, "notes": ["N₂ and O₂ are taken as no richer than at 1000 K and 1 bar, and all else is at 0 K.", "The remaining notes are on the crystal's structure and ground state.", "In a wide-gap oxide of Ti, V, Nb, Ta, Mo or W, the gap in r²SCAN+rVV10 is typically 0 to 15% below the measured edge of absorption, by our tests."], "caution": "Some of these results are doubtful; see the notes after them.", "values": {"host_band_gap_eV": 3.92, "stable_charges": [1, 0, -1], "transition_levels": [{"charges": "+1/0", "above_valence_band_eV": 0.07, "below_conduction_band_eV": 3.85}, {"charges": "0/-1", "above_valence_band_eV": 1.5, "below_conduction_band_eV": 2.42}], "formation_energy_with_fermi_level_at_valence_band_top_eV": {"+1": 3.51, "0": 3.57, "-1": 5.07}, "formation_energy_with_fermi_level_in_mid_gap_eV": 3.11, "growth_for_these_energies": {"favours_the_defect": "most", "chemical_potentials_from_elements_at_0_K_eV": {"N": -1.03, "O": -1.82}, "in_equilibrium_with": ["N₂ gas at 1000 K and 1 bar", "elemental Te", "solid Mo₄O₁₁ from OQMD", "solid In₂O₃ from the Materials Project"]}, "unpaired_electrons": {"+1": 0, "0": 1, "-1": 0}, "capture_of_a_carrier": {"charge_before": 0, "captures": "electron", "zero_phonon_line_eV": 2.42, "relaxation_energy_eV": 1.17, "mean_phonon_energy_meV": 48, "huang_rhys_factor": 24.5, "classical_barrier_to_nonradiative_capture_eV": 0.34, "emission_peak_if_radiative_eV": 1.26, "emission_width_at_300_K_eV": 0.65}}, "structure": {"cell": {"a": 11.97, "b": 5.342, "c": 16.881, "beta": 131.83}, "sites": [["In", "4e", 0.0312, 0.2079, 0.1863], ["In", "4e", 0.1811, 0.7408, 0.1252], ["Mo", "4e", 0.3304, 0.7303, 0.3924], ["Te", "4e", 0.1879, 0.1945, 0.4657], ["Te", "4e", 0.3923, 0.2346, 0.7649], ["O", "4e", 0.0163, 0.1044, 0.9153], ["O", "4e", 0.0824, 0.0486, 0.3256], ["O", "4e", 0.1023, 0.5926, 0.9791], ["O", "4e", 0.189, 0.5306, 0.3732], ["O", "4e", 0.2067, 0.0759, 0.7186], ["O", "4e", 0.2549, 0.5686, 0.779], ["O", "4e", 0.2757, 0.0848, 0.134], ["O", "4e", 0.393, 0.5825, 0.9989], ["O", "4e", 0.3973, 0.5571, 0.2021], ["O", "4e", 0.48, 0.5783, 0.418]], "relaxed_in": "r²SCAN+rVV10", "starting_structure": "a measured one from the Crystallography Open Database"}, "ground_state": {"method": "r²SCAN+rVV10", "program": "our DFT code", "energy_above_hull_meV_per_atom": 0, "magnetic_order": "none"}, "notes_on_the_results": {"notes": ["Charges from +1 to −1 were calculated, in a supercell of 120 atoms whose images lie 10.7 Å apart. There, at one mean-value k-point, away from Γ, VASP relaxed nine defect structures with PBEsol, and then, with r²SCAN+rVV10, the best at each charge that the defect held. A relaxation stops, often at its first step in the second functional, once it is predicted to gain under 4 meV more in the first or 8 meV in the second, and that gain is counted. One that runs out of steps may have up to 50 meV left. The size correction (after Kumagai and Oba) uses a static permittivity of 11.9 to 19.5 by axis. Of three sites it is on the one that is lowest at a charge of −1, by 0.07 and 0.27 eV in PBEsol. Its other charges were started only there, and on another site its levels may differ. Of the ten sites that O has, only three were calculated.", "Aligned by the mean electrostatic potential, HSE06's valence-band top lies 0.54 eV below r²SCAN+rVV10's, and its conduction-band bottom 0.32 eV above r²SCAN+rVV10's, whose gap is 3.06 eV with the supercell's settings. These values leave out spin–orbit coupling, which hardly changes the ground state's gap. Unless it is said below, a deep level stays put while those edges move, so its depth changes by that edge's shift.", "At a charge of −1, it has 1 Te at 1.95 Å and 2 In at 2.13 to 2.15 Å, where O had 1 Te at 1.95 Å and 2 In at 2.17 to 2.20 Å, and lies 0.3 Å off the site. At a charge of 0, with one unpaired electron and 72% of the atoms' spin on one N, it has 1 Te at 2.05 Å and 2 In at 2.18 to 2.22 Å, where O had 1 Te at 1.95 Å and 2 In at 2.17 to 2.20 Å. At a charge of +1, it has 1 Te at 1.96 Å and 2 In at 2.15 to 2.20 Å, where O had 1 Te at 1.95 Å and 2 In at 2.17 to 2.20 Å.", "At a charge of 0 the defect can capture an electron from the conduction-band bottom, which frees 2.42 eV. The atoms then move, by 3.5 amu^½ Å in mass-weighted distance, and give 1.17 eV to phonons, so the emission peaks at 1.26 eV. Of that relaxation, 0.26 eV is the correction for the cell's size, mostly for the ions' polarisation beyond it. The motion and its forces are only those within the cell. By the forces that set off that motion, the phonons' mean energy is 48 meV, and so the Huang–Rhys factor is 24. That makes the band 0.56 eV wide at half its height in the cold, and 0.65 eV at 300 K. The two states' parabolas cross 0.34 eV up, which is the classical barrier to capture without light. Any error in HSE06's gap passes into these energies. Stiff modes rule the phonons' mean energy, so the Huang–Rhys factor is a lower bound. The electron is taken from its band's edge, though by this method it first traps itself in this crystal, by 0.64 eV, which would lower the zero-phonon line by as much. In our tests in GaN, this method's emission peaks were 0.15 to 0.9 eV too low.", "The level (+1/0) lies inside r²SCAN's own valence band, and would leave the gap if it moved with that edge to HSE06's. The level (+1/0) lies so near the valence-band top that the charge +1 may not be stable. By this method, the last hole at a charge of +1 is bound hardly more deeply, if at all, than one that traps itself in the perfect crystal, which gains 0.56 eV with its self-interaction avoided. So it may belong or pass to the host, and that charge may not be stable. Only the nearest neighbours are listed, so longer bonds may be left out. In such a compound of Mo, HSE06's gap may be too wide as well as too narrow, and the levels' depths err with it. The edges' error also passes into the formation energies of charged states, and of those with a shallow or localised carrier."]}, "run_times": {"this_property": ["Our DFT code, r²SCAN single point, 2 runs (60 atoms): 42 s (60 k-points) and 2.1 min (12 k-points) on 16 vCPUs (Intel Xeon).", "Our DFT code, r²SCAN single point with band energies, 4 runs (60 atoms): from 67 s (12 k-points, bands at 37 k-points) to 91 s (12 k-points, bands at 20 k-points) on 16 vCPUs (Intel Xeon), summing to 5.1 min.", "Our DFT code, HSE06 single point with band energies (60 atoms, 8 k-points, bands at 1 k-point): 3.9 min on 32 vCPUs (Intel Xeon).", "Our DFT code, r²SCAN DFPT Γ-point phonons, permittivity and Born charges with their ground state (60 atoms, 12 k-points, 144-point k-mesh for the field's response in a reduced basis): 2.1 h on 32 vCPUs (Intel Xeon).", "pydefect, finite-size charge corrections, 10 runs: 2 to 4 s each on 4 vCPUs (Intel Xeon), summing to 25 s.", "Its runs, timed or not, include those on the perfect crystal, and any on an element, but not those behind its hull of competing phases."]}}